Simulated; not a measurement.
{"formula": "CeFe4B4", "space_group": "P4_2/n", "property": "altermagnetism and spin splitting", "method": {"name": "r²SCAN", "program": "dft", "known_error": "Its classing of a given order agreed with a second analysis for all 137 antiferromagnets in our tests, so it is as sure as the calculated order and structure."}, "notes": ["The remaining notes are on the crystal's structure and ground state.", "r²SCAN leaves the 4f electron of trivalent Ce at the Fermi level, which can make an insulator a metal. A partly filled 4f shell has several states in r²SCAN, and a calculation can end in one that is up to 0.1 eV per atom above the lowest. r²SCAN puts the magnetic metals Cr, Fe and Co too low in energy beside many of their compounds, so one that has been made can seem unstable, most of all where that element is among its competing phases.", "r²SCAN can give a metal moments that are too large, or that the real one lacks, and can choose the wrong order."], "values": {"is_altermagnet": false, "largest_spin_moment_within_a_sphere_μB": 1.5}, "structure": {"origin_choice": 2, "cell": {"a": 7.041, "c": 3.839}, "sites": [["Ce", "2a", 0.25, 0.25, 0.25], ["Fe", "8g", 0.1176, 0.6334, 0.1423], ["B", "8g", 0.0492, 0.916, 0.1429]], "relaxed_in": "r²SCAN", "starting_structure": "a calculated one from the Materials Project"}, "ground_state": {"method": "r²SCAN", "program": "dft", "energy_above_hull_meV_per_atom": 58, "magnetic_order": "antiferromagnetic"}, "notes_on_the_results": {"notes": ["In the calculated order, Fe spins are opposed in all of the Fe–Fe pairs at 2.48 Å and in half at 2.60 Å. In the calculated order, Ce spins are opposed in all of the Ce–Ce pairs at 3.84 Å and in half at 5.34 Å. The real crystal's pattern can be another.", "It isn't an altermagnet, since a translation takes one spin's atoms to the other's, which makes the two spins' bands the same at every k-point. None of the orders that were searched is one."]}}